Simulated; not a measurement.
{"formula": "BaNi", "space_group": "Cmcm", "property": "orbital make-up of the electronic states", "method": {"name": "r²SCAN, with Löwdin's projections of the states", "program": "our DFT code", "known_error": "In our tests on 61 crystals, our DFT code and VASP agreed within 0.05 eV on a centre and 1 point on a share nine times in ten, but another choice of orbitals often changes a share by 10 to 60% of itself, and typically moves a centre by 0.1 eV, or by 0.3 for an early metal's d and 0.7 for a metal's p."}, "notes": ["Our DFT code projects the states on free atoms' orbitals, made orthogonal by Löwdin's method, and our own script averages over energy, so counts and shares are approximate.", "A shell's centre is the mean energy of the middle 80% of its filled states, over all its element's atoms, and its marks are the means around their 10% and 90% points. Its count includes its share of the bonds, so a formally empty shell has one too.", "Energies are from the Fermi level, and states are counted down to −12 eV, or −17 for Ba 5p. A shell may have gaps between its marks, so its centre is a mean and needn't be a level. Weight in a distant band can pull a mark far out, and the centre too.", "Densities of states are of both spins, and are converged to about 5%, except beside narrow peaks and in dips. Those at the Fermi level are averaged over about 0.1 eV, so beside a steep edge they take in its tail.", "The rest of the states lies in shells that aren't named, such as most elements' outer s, or in no orbital, as between the atoms. Most metals' empty p shells aren't projected on, so their neighbours' counts and shares take in part of that weight.", "The empty d shell of Ba is projected on for the shares, and not for the counts.", "The d shell of Ba is wide enough to take in part of the neighbours' states, so its weight at the Fermi level can be too high.", "These states are calculated without spin–orbit coupling, which would split Ba 5p."], "caution": "The crystal's structure or ground state is in some doubt; see the notes after the results.", "structure": {"cell": {"a": 4.357, "b": 14.395, "c": 4.27}, "sites": [["Ba", "4c", 0, 0.1215, 0.25], ["Ni", "4c", 0, 0.4744, 0.25]], "relaxed_in": "r²SCAN", "starting_structure": "a calculated one, made by putting other elements into a structure from the Materials Project or the Crystallography Open Database and relaxing it with the learned potential PET-OMat"}, "values": {"filled_shells": {"Ba 5p": {"electrons_per_atom": 6.0, "centre_eV": -14.1, "lower_mark_eV": -14.4, "upper_mark_eV": -13.9}, "Ni 3d": {"electrons_per_atom": 9.1, "centre_eV": -1.65, "lower_mark_eV": -2.6, "upper_mark_eV": -0.7}}, "states_at_the_fermi_level_per_eV_per_atom": 0.52, "mean_states_per_eV_per_atom_in_ranges_from_the_fermi_level": {"−1.5 to 0 eV": 1.61, "−0.3 to 0 eV": 0.61, "0 to 0.3 eV": 0.82, "0 to 1.5 eV": 1.06}, "shares_at_the_fermi_level_percent": {"Ni 3d": 42, "Ba 5d": 34, "the rest": 24}, "states_at_the_fermi_level_per_eV_per_atom_of_its_element": {"Ba 5d": 0.35, "Ni 3d": 0.43}}, "ground_state": {"method": "r²SCAN", "program": "our DFT code", "energy_above_hull_meV_per_atom": 94, "magnetic_order": "antiferromagnetic", "kind_of_order_is_decided_in_this_method": false}, "notes_on_the_results": {"notes": ["Within 1.5 eV of the Fermi level the density of states, per eV and atom and averaged over about 0.1 eV, is highest (3.30) at the lower end of that range. Within 1.5 eV of the Fermi level it is lowest (0.47) at −0.05 eV.", "The remaining notes are on the crystal's structure and ground state.", "The crystal's relaxation moved far from the starting structure.", "Another structure of this formula, one from OQMD in space group P6_3/mmc, lies 60 meV per atom below the crystal.", "The magnetic order is undecided, since the lowest states are too close to rank with confidence. DFT often gives a metal weak moments that the real one lacks, so this one's may not be real."]}, "run_times": {"this_property": ["Our DFT code, r²SCAN single point with density of states, 2 runs (8 atoms, 192 k-points, 1,125-point k-mesh for the density of states, spin-polarised): 43 to 61 s each on 16 vCPUs (Intel Xeon).", "Of these, the runs added for the analysis of the shells (methods run: r²SCAN) used 16 vCPU-minutes.", "Of these, the runs added for the analysis of the Fermi level (methods run: r²SCAN) used 11 vCPU-minutes.", "A calculation may also rest on runs that weren't added for it."]}}